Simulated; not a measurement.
{"formula": "CsMo3S3", "space_group": "P6_3/m", "property": "orbital make-up of the electronic states", "method": {"name": "r²SCAN, with Löwdin's projections of the states", "program": "our DFT code", "known_error": "In our tests on 61 crystals, our DFT code and VASP agreed within 0.05 eV on a centre and 1 point on a share nine times in ten, but another choice of orbitals often changes a share by 10 to 60% of itself, and typically moves a centre by 0.1 eV, or by 0.3 for an early metal's d and 0.7 for a metal's p."}, "notes": ["Our DFT code projects the states on free atoms' orbitals, made orthogonal by Löwdin's method, and our own script averages over energy, so counts and shares are approximate.", "A shell's centre is the mean energy of the middle 80% of its filled states, over all its element's atoms, and its marks are the means around their 10% and 90% points. Its count includes its share of the bonds, so a formally empty shell has one too.", "Energies are from the Fermi level, and states are counted down to −17 eV. A shell may have gaps between its marks, so its centre is a mean and needn't be a level. Weight in a distant band can pull a mark far out, and the centre too.", "Densities of states are of both spins, and are converged to about 5%, except beside narrow peaks and in dips. Those at the Fermi level are averaged over about 0.1 eV, so beside a steep edge they take in its tail.", "The empty d shell of Cs isn't projected on, though those of Ca, Sr and Ba are. So the other atoms' figures take in part of that weight, and can read up to about a fifth higher than they would beside one of those three.", "The rest of the states lies in shells that aren't named, such as most elements' outer s, or in no orbital, as between the atoms. Most metals' empty p shells aren't projected on, so their neighbours' counts and shares take in part of that weight.", "These states are calculated without spin–orbit coupling, which would split Cs 5p."], "caution": "The crystal's structure or ground state is in some doubt; see the notes after the results.", "values": {"filled_shells": {"Cs 5p": {"electrons_per_atom": 6.0, "centre_eV": -9.78, "lower_mark_eV": -10.0, "upper_mark_eV": -9.5}, "Mo 4d": {"electrons_per_atom": 5.1, "centre_eV": -3.39, "lower_mark_eV": -6.8, "upper_mark_eV": -1.6}, "S 3p": {"electrons_per_atom": 4.7, "centre_eV": -4.45, "lower_mark_eV": -6.1, "upper_mark_eV": -2.1}}, "states_at_the_fermi_level_per_eV_per_atom": null, "mean_states_per_eV_per_atom_in_ranges_from_the_fermi_level": {"−1.5 to 0 eV": 0.13, "−0.3 to 0 eV": 0.033, "0 to 0.3 eV": 0.033, "0 to 1.5 eV": 0.58}, "shares_at_the_fermi_level_percent": {"Mo 4d": 87, "S 3p": 11, "the rest": 2}, "states_at_the_fermi_level_per_eV_per_atom_of_its_element": null}, "structure": {"cell": {"a": 9.414, "c": 4.426}, "sites": [["Cs", "2c", "1/3", "2/3", 0.25], ["Mo", "6h", 0.0249, 0.1728, 0.25], ["S", "6h", 0.3276, 0.2786, 0.25]], "relaxed_in": "r²SCAN", "starting_structure": "a calculated one from the Materials Project"}, "ground_state": {"method": "r²SCAN", "program": "our DFT code", "energy_above_hull_meV_per_atom": 0, "magnetic_order": "none"}, "notes_on_the_results": {"notes": ["No value is given for the states at the Fermi level, since the k-mesh may be too coarse for them.", "Within 1.5 eV of the Fermi level the density of states, per eV and atom and averaged over about 0.1 eV, is highest (1.36) at +1.10 eV. It stays above half of that from +0.78 to +1.28 eV.", "The remaining notes are on the crystal's structure and ground state.", "The ground state's bands, in r²SCAN, touch or overlap only slightly, and that functional can close a real gap."]}, "run_times": {"this_property": ["Our DFT code, r²SCAN single point with density of states (14 atoms, 112 k-points, 960-point k-mesh for the density of states): 21 s on 16 vCPUs (AMD EPYC)."]}}